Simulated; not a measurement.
{"formula": "LaIrSbO6", "space_group": "P312", "property": "band gap", "method": {"name": "HSE06, without phonons or spin–orbit coupling", "program": "The DFT code (and the DFT code for the ground state's spin–orbit coupling)", "known_error": "In our one test on a magnet of a 4d or 5d metal HSE06's gap was about 2 eV wider than the measured one, and in 44 magnetic insulators of 3d metals it missed by 0.7 eV on average."}, "notes": ["The least direct gap is taken within one spin.", "Spin–orbit coupling, which is left out, may change this gap.", "An atomic sphere holds only a third to three quarters of a 4d or 5d ion's spin.", "The remaining notes are on the crystal's structure and ground state.", "The magnetic orders were compared without spin–orbit coupling, which is strong on Ir, and can change which is lowest.", "r²SCAN can choose the wrong magnetic order, or give one to a crystal that really has none."], "caution": "Some of these results are doubtful; see the notes after them.", "values": {"band_gap_eV": 1.59, "gap_type": "indirect", "valence_top_at": "M", "conduction_bottom_at": "Γ", "least_direct_gap_eV": 1.66, "least_direct_gap_at": "M", "band_gap_with_spin_orbit_eV": null, "sizes_of_the_largest_moments_within_atomic_spheres_μB": {"Ir": 0.5, "O": 0.11}}, "structure": {"cell": {"a": 5.294, "c": 5.181}, "sites": [["La", "1a", 0, 0, 0], ["Ir", "1d", "1/3", "2/3", 0.5], ["Sb", "1f", "2/3", "1/3", 0.5], ["O", "6l", -0.0009, 0.3649, 0.2903]], "relaxed_in": "r²SCAN", "starting_structure": "a calculated one, made by putting other elements into a structure from the Materials Project or the Crystallography Open Database and relaxing it with the learned potential PET-OMat"}, "ground_state": {"method": "r²SCAN", "program": "The DFT code, and the DFT code for spin–orbit coupling, in r²SCAN's locally collinear form", "energy_above_hull_meV_per_atom": 61, "band_gap_eV": 0.29, "band_gap_with_spin_orbit_eV": 0.35, "magnetic_order": "ferromagnetic", "kind_of_order_is_decided_in_this_method": false}, "notes_on_the_results": {"notes": ["Both edges belong to the minority spin.", "HSE06 can hold up moments and open a false gap in a compound of a 4d or 5d metal that is really a metal, as many ruthenates and molybdates are.", "HSE06 with spin–orbit coupling isn't set up here for magnets. The change that the coupling makes in r²SCAN would leave a gap of 1.62 eV, but what it does to this partly filled shell there needn't hold in HSE06.", "The remaining notes are on the crystal's structure and ground state.", "The magnetic order is undecided, since the lowest states are too close to rank with confidence.", "A distortion to a lower symmetry strains the crystal by up to 1.3% and shifts atoms by up to 0.04 Å, which is averaged out in the structure that is given.", "Spin–orbit coupling takes the ground state's largest spin moment from 0.47 to 0.26 μB.", "The two runs' gaps are 0.35 eV with the coupling and 0.31 eV without it. The gap with the coupling is given as it stands, so its difference from the ground state's own gap includes the change of PAW data. The spins' common axis was held where it started, and another may be lower in energy.", "With spin–orbit coupling, Ir's spin density can point many ways within each atom, and r²SCAN has no unique form for that. The run with it takes the locally collinear form, which follows the spin's direction at each point. The gap and Ir's spin can depend strongly on that choice, and on the code. The projected form, which is the DFT code's default and takes only the spin along one axis, tends to give narrower gaps, and the multicollinear form wider ones. None is known to be the most accurate."]}, "run_times": {"this_property": ["HSE06 single point with band energies (9 atoms, 4×4×4 k-mesh, bands at 1 k-point, spin-polarised): 31 s on 16 vCPUs (AMD EPYC).", "HSE06 single point with band energies (9 atoms, 4×4×4 k-mesh, bands at 5 k-points, spin-polarised): 37 s on 16 vCPUs (AMD EPYC).", "Together these used 18 vCPU-minutes."]}}